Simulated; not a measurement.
{"formula": "Cs2Pb(NO3)2Cl2", "space_group": "I4_1/amd", "property": "refractive index and optical absorption", "method": {"name": "r²SCAN with spin–orbit coupling, by independent particles, with the shift that would give HSE06's gap without the coupling, and without excitons, local fields or phonons", "program": "dft", "known_error": "In our tests it missed 15 measured gaps of compounds of Tl, Pb or Bi by 0.4 eV on average, mostly too low, and eight refractive indices were 4% too high."}, "notes": ["Each transition is smeared by 0.1 eV, which limits how well an onset is placed.", "In our tests on five halides of Tl or Pb, HSE06's gap with the coupling was 0.4 to 1.0 eV narrower than the measured one.", "The remaining notes are on the crystal's structure and ground state.", "The gap in r²SCAN is typically 20 to 30% too narrow, by our tests.", "With spin–orbit coupling a gap in r²SCAN is usually too narrow, so it needn't be nearer the real one than the gap without."], "values": {"refractive_index_at_long_wavelengths": 1.81, "electronic_permittivity": 3.26, "refractive_index_at_589_nm": 1.87, "refractive_index_at_589_nm_by_polarisation": {"across c": 1.89, "along c": 1.82}, "birefringence_at_long_wavelengths": 0.043, "birefringence_at_589_nm": 0.076, "abbe_number": 16, "onset_of_direct_absorption_at_1_per_μm_eV": 3.22, "onset_above_band_gap_eV": 0.0, "onset_of_direct_absorption_at_10_per_μm_eV": 4.18, "direct_absorption_at_589_nm_per_μm": 0, "efficiency_of_an_ideal_solar_cell_0.5_μm_thick_by_direct_absorption_percent": 2.7}, "structure": {"origin_choice": 2, "cell": {"a": 5.714, "c": 32.814}, "sites": [["Cs", "8e", 0, 0.25, 0.3019], ["Pb", "4a", 0, 0.75, 0.125], ["N", "8e", 0, 0.25, 0.7778], ["Cl", "8e", 0, 0.25, 0.1153], ["O", "8e", 0, 0.25, 0.0099], ["O", "16h", 0, 0.0598, 0.7974]], "relaxed_in": "r²SCAN", "starting_structure": "a measured one from the Crystallography Open Database"}, "ground_state": {"method": "r²SCAN", "program": "dft", "energy_above_hull_meV_per_atom": 0, "magnetic_order": "none"}, "notes_on_the_results": {"notes": ["Every transition is moved up by 0.66 eV, which without the coupling would make the least direct gap 3.84 eV, as in HSE06. The coupling narrows r²SCAN's least direct gap by 0.63 eV, to 2.55 eV, which the shift makes 3.22 eV. The band gap is taken as 3.22 eV too, since the change in r²SCAN's would leave the one in HSE06 at 3.27 eV, above that direct gap.", "Some polarisation reaches 1 per μm at 3.22 eV, and at 4.22 eV all of them do, a spread of 1.01 eV. By axis, it is first reached at 3.22 eV across c and 4.22 eV along c.", "Up to 10 eV, the mean ε₂, smoothed, has peaks of 1.4 at 4.5 eV, 2.1 at 5.2 eV, 6.4 at 6.3 eV and 1.6 at 8.6 eV.", "Without the coupling, by the same functional and shift, absorption would reach 1 per μm at 3.84 eV, which is at its band gap of 3.84 eV; the spread between polarisations would be 0.92 eV; the index at 589 nm would be 1.83; the Abbe number would be 23.0; a film's efficiency would be 0.2%.", "HSE06's own gap with the coupling is 3.00 eV, where this spectrum takes 3.22."]}, "run_times": {"this_property": ["HSE06 single point with band energies (26 atoms, 25 k-points, bands at 5 k-points): 44 s on 16 vCPUs (AMD EPYC).", "r²SCAN+SOC single point with band energies (26 atoms, 25 k-points, with a search for the band edges over many further k-points): 28 s on 16 vCPUs (AMD EPYC).", "r²SCAN+SOC single point with independent-particle optics (26 atoms, 25 k-points, 1,600-point k-mesh for the optics, 204 empty bands): 53 min on 32 vCPUs (AMD EPYC).", "r²SCAN single point with independent-particle optics (26 atoms, 25 k-points, 1,600-point k-mesh for the optics, 102 empty bands): 4.2 min on 16 vCPUs (AMD EPYC).", "r²SCAN single point with independent-particle optics (26 atoms, 49 k-points, 102 empty bands): 11 min on 4 vCPUs (AMD EPYC).", "Together these used 31 vCPU-hours."]}}